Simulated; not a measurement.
{"formula": "LaAgSn2Se4", "space_group": "P2/m", "property": "orbital make-up of the electronic states", "method": {"name": "r²SCAN+rVV10, with Löwdin's projections of the states", "program": "our DFT code", "known_error": "In our tests on 61 crystals, our DFT code and VASP agreed within 0.05 eV on a centre and 1 point on a share nine times in ten, but another choice of orbitals often changes a share by 10 to 60% of itself, and typically moves a centre by 0.1 eV, or by 0.3 for an early metal's d and 0.7 for a metal's p."}, "notes": ["Our DFT code projects the states on free atoms' orbitals, made orthogonal by Löwdin's method, and our own script averages over energy, so counts and shares are approximate.", "A shell's centre is the mean energy of the middle 80% of its filled states, over all its element's atoms, and its marks are the means around their 10% and 90% points. Its count includes its share of the bonds, so a formally empty shell has one too.", "Energies are from the valence-band top, and states are counted down to −12 eV, or −17 for La 5d, Sn 5s, Sn 5p and Se 4p. A shell may have gaps between its marks, so its centre is a mean and needn't be a level. Weight in a distant band can pull a mark far out, and the centre too.", "The shares of the highest filled and the lowest empty state are means over any states that are degenerate with them. Those within 0.3 eV can differ, since a flatter band nearby can outweigh that state.", "The rest of the states lies in shells that aren't named, such as most elements' outer s, or in no orbital, as between the atoms. Most metals' empty p shells aren't projected on, so their neighbours' counts and shares take in part of that weight.", "The d shell of La is wide enough to take in part of the neighbours' states, so its weight in the filled states can be too high.", "The f shell of La is empty in the free atom, so its count is mixed in from other states, and its weight in the filled states depends much on the projection.", "r²SCAN puts the empty f levels of La too low, so their share of the lowest empty states can be too high.", "These states are calculated without spin–orbit coupling, which would split Se 4p and Sn 5p.", "The remaining notes are on the crystal's structure and ground state.", "r²SCAN+rVV10 puts Cu's and Ag's filled d levels too high, so such a compound's gap is typically 0.6 to 1.1 eV too narrow, and can close."], "values": {"filled_shells": {"Ag 4d": {"electrons_per_atom": 9.9, "centre_eV": -3.8, "lower_mark_eV": -4.5, "upper_mark_eV": -2.5}, "La 5d": {"electrons_per_atom": 1.8, "centre_eV": null, "lower_mark_eV": null, "upper_mark_eV": -1.2}, "La 4f": {"electrons_per_atom": 0.2, "centre_eV": -2.16, "lower_mark_eV": -4.1, "upper_mark_eV": -0.7}, "Sn 5s": {"electrons_per_atom": 1.9, "centre_eV": -6.01, "lower_mark_eV": -8.6, "upper_mark_eV": -0.9}, "Sn 5p": {"electrons_per_atom": 1.6, "centre_eV": null, "lower_mark_eV": null, "upper_mark_eV": -2.0}, "Se 4p": {"electrons_per_atom": 4.6, "centre_eV": -3.15, "lower_mark_eV": -5.5, "upper_mark_eV": -1.2}}, "shares_within_0.3_eV_of_the_valence_band_top_percent": {"Se 4p": 57, "Sn 5s": 21, "Ag 4d": 8, "La 5d": 6, "Sn 5p": 3, "La 4f": 2, "the rest": 3}, "shares_within_0.3_eV_of_the_conduction_band_bottom_percent": {"La 5d": 56, "Sn 5p": 14, "Se 4p": 10, "La 4f": 4, "the rest": 16}, "shares_of_the_highest_filled_state_percent": {"Se 4p": 61, "Sn 5s": 20, "Ag 4d": 10, "La 4f": 4, "Sn 5p": 1, "the rest": 4}, "shares_of_the_lowest_empty_state_percent": {"Sn 5p": 41, "La 5d": 23, "Se 4p": 3, "the rest": 33}}, "structure": {"cell": {"a": 7.057, "b": 4.257, "c": 7.547, "beta": 109.54}, "sites": [["Ag", "1a", 0, 0, 0], ["La", "1e", 0.5, 0.5, 0], ["Sn", "1f", 0, 0.5, 0.5], ["Sn", "1g", 0.5, 0, 0.5], ["Se", "2m", 0.2489, 0, 0.7517], ["Se", "2n", 0.2433, 0.5, 0.243]], "relaxed_in": "r²SCAN+rVV10", "starting_structure": "a calculated one from the Alexandria database"}, "ground_state": {"method": "r²SCAN+rVV10", "program": "our DFT code", "energy_above_hull_meV_per_atom": 121, "magnetic_order": "none"}, "notes_on_the_results": {"notes": ["Part of La 5d lies far down, among the s bands, which pull its lower mark down to −12.3 eV, and can pull its centre too, which comes out at −4.15 eV, so neither is given as a value.", "Part of Sn 5p lies far down, among the s bands, which pull its lower mark down to −12.3 eV, and can pull its centre too, which comes out at −4.61 eV, so neither is given as a value."]}, "run_times": {"this_property": ["Our DFT code, r²SCAN+rVV10 single point with density of states (8 atoms, 140 k-points, 936-point k-mesh for the density of states): 28 s on 16 vCPUs (AMD EPYC)."]}}